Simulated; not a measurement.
{"formula": "Hf2Ti2C3", "space_group": "C2/m", "property": "surface energy and work function", "of": {"face": "(2 0 1)", "termination": "Ti, with C at 0.40 Å beneath it as cut"}, "method": {"name": "r²SCAN on a slab", "program": "dft", "known_error": "In our r²SCAN tests, work functions were 0.2 eV too low on average and up to 0.7 (37 faces of 16 crystals), and five elements' mean surface energies within 21% of measurement; compounds' are untested."}, "notes": ["The surface stress is rough: in our test on one face of a metal, it went from 0.8 to 1.9 N/m with the mesh and the thickness.", "The cut breaks 29.3 Hf–Ti (3.07 to 3.21 Å), 7.3 Hf–C (2.26 Å), 7.3 Hf–Hf (3.26 Å) and 7.3 Ti–C (2.16 Å) bonds per nm², for the two new faces together.", "The slab is bare and stoichiometric. A learned potential (PET-OMat) chose its cut and starting positions, from which r²SCAN relaxed it. A reconstruction may have been missed, and no other thickness was tried.", "The values leave out spin–orbit coupling."], "structure": {"cell": {"a": 10.714, "b": 3.222, "c": 5.432, "beta": 103.6}, "sites": [["Hf", "4i", 0.3805, 0, 0.1331], ["Ti", "4i", 0.1422, 0, 0.3557], ["C", "2a", 0, 0, 0], ["C", "4i", 0.2496, 0, 0.7401]], "relaxed_in": "r²SCAN", "starting_structure": "a calculated one from the Alexandria database", "slab": {"atoms": 28, "thickness_A": 13.3, "surface_cell": {"a": 3.22, "b": 8.63, "gamma": 79.2}}}, "values": {"surface_energy_J_per_m2": 2.34, "work_function_eV": 3.43, "tensile_surface_stress_averaged_over_directions_N_per_m": 1.9, "outer_atoms_move_out_from_slab_middle_A": {"Ti": -0.11}}, "ground_state": {"method": "r²SCAN", "program": "dft", "energy_above_hull_meV_per_atom": 13, "magnetic_order": "none"}, "run_times": {"this_property": ["The learned potential PET-OMat, first guess at the structure, which DFT may not use (7 atoms): 9 s on 4 vCPUs (Intel Xeon).", "The learned potential PET-OMat, screening and relaxations of candidate slabs, 3 runs (at most 112 atoms): from 28 s (1 face) to 76 s (15 faces) on 16 vCPUs, summing to 2.6 min.", "r²SCAN relaxation in a fixed cell (21 atoms, 84 k-points, cell with vacuum, 5 steps): 4 s on one H100 GPU.", "r²SCAN relaxation in a fixed cell (28 atoms, 60 k-points, cell with vacuum, 6 steps): 2.2 min on 16 vCPUs (Intel Xeon).", "r²SCAN single point, 4 runs: from 97 s (7 atoms, 2,380 k-points) to 4.4 min (28 atoms, 119 k-points, cell with vacuum) on 4 vCPUs, summing to 9.5 min.", "r²SCAN relaxation in a fixed cell, 2 runs (cell with vacuum, 5 steps): 40 s (21 atoms, 84 k-points) and 66 s (42 atoms, 42 k-points) on 16 vCPUs (AMD EPYC).", "r²SCAN single point, 4 runs: from 26 s (7 atoms, 2,210 k-points) to 1.7 min (42 atoms, 90 k-points, cell with vacuum) on 16 vCPUs (AMD EPYC), summing to 3.5 min.", "Together these used 3.3 vCPU-hours and 4 s of an H100.", "These runs were for 4 cuts of its faces together."]}}